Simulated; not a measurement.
{"material": "I4₁/amd ThCl₄(001) on P4₂/ncm AuBr(001)", "family": "junctions of semiconductors and insulators", "design": {"substrate": "AuBr", "film": "ThCl4", "fit": 1}, "method": "One abrupt interface between two stoichiometric slabs in vacuum, at 0 K, with the film strained to the substrate. Indices are on the axes of each space group's standard setting. Each crystal was relaxed beforehand in r²SCAN+rVV10 in VASP. The learned potential PET-MAD ranked its faces and endings, and with D3 chose the arrangement, and but for magnetic metals and some other magnets set the film's thinning and inner displacements and each slab's far face, which DFT holds as they are. r²SCAN+rVV10 in our DFT code (PAW, 480 eV, dipole correction) relaxed up to 6 Å on each side of the interface, and the same atoms of each slab alone, for up to three pairs of endings. The values are those of the pair with the highest work of separation less the cost of its two cuts, which is the potential's less what the bare slabs gain in DFT. Band edges are those of the unstrained bulk crystals in HSE06, plus any spin–orbit shift from r²SCAN in VASP, lined up by the atoms' potentials in each slab's middle, and followed to the interface along any field there.", "check_against_measurements": {"summary": "The valence offsets were compared with published measurements on 103 pairs, whatever face was measured, and the conduction offsets on 40, many of them derived from measured gaps. They were 0.91 and 0.93 eV off (root mean square). Half of the valence offsets were within 0.38 eV, but 19 missed by over 1 eV, and the worst by 3.9 eV. Sorted afterwards, those with a face that is said to be made neutral by a partly filled plane, or with a warning of a field, did no better than predicting no change, and those with a gap of over 6 eV were about 1.2 eV off. The work and the dipole are unchecked. About a fifth of the library was added after this comparison: most of its magnets, ordered alloys and semimetals, every crystal of over 24 atoms, and those with Pr, Nd or a noble gas.", "properties": {"valence offset": {"bar": "missed, with a mean error in a change of 0.92 eV, against a bar of 0.35 and 1.76 for predicting no change", "least_change_taken_as_resolved": "0.95 eV"}, "conduction offset": {"bar": "missed, with a mean error in a change of 0.70 eV, against a bar of 0.35 and 1.42 for predicting no change", "least_change_taken_as_resolved": "0.95 eV"}}}, "warnings": ["Nothing tests how far the two crystals would react in time, or whether this interface could be grown. Other faces, endings or oxygen contents can give very different values."], "caution": "Some of these results are doubtful; see the notes after them.", "substrate": {"formula": "AuBr", "space_group": "P4_2/ncm", "lattice_lengths_A": [4.184, 4.184, 12.564], "face": "(001)", "cells_in_the_ending": 1, "outer_planes_before_relaxing": "Br, Au₂ at 2.0 Å", "on_the_relaxed_bare_face": "each element's outermost atom lies at a depth of 0.0 Å for Br and 2.0 Å for Au", "hse06_gap_eV": 2.5, "r2scan_rvv10_gap_without_spin_orbit_coupling_eV": 1.82, "spin_orbit_coupling_included": true, "bare_ionisation_energy_eV": 5.8, "bare_electron_affinity_eV": 3.3}, "film": {"formula": "ThCl4", "space_group": "I4_1/amd", "lattice_lengths_A": [8.504, 8.504, 7.486], "face": "(001)", "cells_in_the_ending": 1, "outer_planes_before_relaxing": "Cl₂, Th at 0.6 Å, Cl₂ at 1.1 Å, Cl₂ at 1.9 Å", "on_the_relaxed_bare_face": "each element's outermost atom lies at a depth of 0.0 Å for Cl and 0.9 Å for Th", "note": "The lattice lengths are the unstrained crystal's, and the bare levels the strained film's.", "hse06_gap_eV": 5.08, "r2scan_rvv10_gap_without_spin_orbit_coupling_eV": 4.2, "spin_orbit_coupling_included": true, "bare_ionisation_energy_eV": 8.39, "bare_electron_affinity_eV": 3.31}, "fit": "1 cell of ThCl₄(001) on 4 of AuBr(001), with [100] along [100], in 70.0 Å² and 98 atoms; the film is strained by −1.6% and −1.6% in the plane and +1.7% along its normal", "values": {"valence_offset_eV": -1.88, "conduction_offset_eV": 0.7, "work_of_separation_J_per_m2": 0.19, "shortest_distance_across_A": 3.34, "interface_dipole_eV": 0.71, "alignment": "straddling (type I), with the lower conduction edge in AuBr and the higher valence edge in AuBr"}, "standard_errors": {}, "definitions": {"valence_offset_eV": "The film's valence edge less the substrate's.", "conduction_offset_eV": "The film's conduction edge less the substrate's.", "work_of_separation_J_per_m2": "The energy to part the interface into two relaxed slabs, with the film still strained.", "shortest_distance_across_A": "The shortest distance between an atom of the substrate and one of the film.", "interface_dipole_eV": "How far joining raises the film's levels against the substrate's, from where a common vacuum level puts them."}, "search": ["the learned potential PET-MAD, with D3's dispersion, relaxed 32 placings, and has a work of separation of 0.19 J/m² for this one", "AuBr ends, before relaxing and in one cell of its face, in Br, Au₂ at 2.0 Å", "ThCl₄ ends, before relaxing and in one cell of its face, in Cl₂, Th at 0.6 Å, Cl₂ at 1.1 Å, Cl₂ at 1.9 Å"], "other_endings": [], "bonding": "shortest distance across 3.34 Å (Cl–Br, the film's atom first); contacts within 1.17 times their covalent radii and 0.7 Å of both atoms' shortest: Th–Br 2.9 per nm² at 3.72–3.79 Å", "structure": {"cell_A": [[8.367, 0.0, 0.0], [0.0, 8.367, 0.0], [0.0, 0.0, 50.4]], "symbols": "Br Au Au Br Br Au Au Br Br Au Au Br Br Au Au Br Br Au Au Br Br Au Au Br Br Au Au Br Br Au Au Br Br Au Au Br Br Au Au Br Br Au Au Br Br Au Au Br Cl Cl Th Cl Cl Cl Cl Th Cl Cl Cl Cl Th Cl Cl Cl Cl Th Cl Cl Cl Cl Th Cl Cl Cl Cl Th Cl Cl Cl Cl Th Cl Cl Cl Cl Th Cl Cl Cl Cl Th Cl Cl Cl Cl Th Cl Cl", "substrate_atoms": 48, "positions_from_the_learned_potential_A": [[0.0, 2.09, 6.78], [1.05, 1.04, 8.77], [3.14, 3.13, 8.77], [2.09, 8.36, 10.75], [0.0, 2.09, 13.06], [3.14, 1.05, 15.04], [1.05, 3.14, 15.04], [2.09, 0.0, 17.03], [0.07, 2.03, 19.31], [1.1, 0.99, 21.32], [3.11, 3.18, 21.32], [2.18, 8.36, 23.35], [0.0, 6.27, 6.78], [1.05, 5.22, 8.77], [3.14, 7.31, 8.77], [2.09, 4.18, 10.75], [0.0, 6.28, 13.06], [3.14, 5.23, 15.04], [1.05, 7.32, 15.04], [2.09, 4.18, 17.03], [8.36, 6.27, 19.33], [1.04, 5.24, 21.33], [3.16, 7.3, 21.33], [2.01, 4.17, 23.35], [4.19, 2.09, 6.78], [5.23, 1.04, 8.77], [7.32, 3.13, 8.77], [6.28, 8.36, 10.75], [4.18, 2.09, 13.06], [7.32, 1.05, 15.04], [5.23, 3.14, 15.04], [6.28, 0.0, 17.03], [4.14, 2.13, 19.32], [5.21, 1.08, 21.29], [7.37, 3.08, 21.26], [6.29, 0.08, 23.27], [4.19, 6.27, 6.78], [5.23, 5.22, 8.77], [7.32, 7.31, 8.77], [6.28, 4.18, 10.75], [4.18, 6.28, 13.06], [7.32, 5.23, 15.04], [5.23, 7.32, 15.04], [6.28, 4.18, 17.03], [4.19, 6.27, 19.32], [5.25, 5.2, 21.29], [7.31, 7.34, 21.31], [6.28, 4.08, 23.24], [0.5, 6.22, 43.62], [3.7, 6.19, 43.62], [6.29, 6.21, 42.66], [6.3, 3.72, 43.24], [6.26, 0.34, 43.23], [2.1, 0.48, 41.85], [2.11, 3.56, 41.86], [2.1, 6.2, 41.25], [7.9, 6.17, 40.42], [4.68, 6.22, 40.42], [4.76, 2.0, 39.97], [7.83, 2.02, 39.97], [2.11, 2.02, 39.38], [2.09, 7.76, 38.77], [2.11, 4.64, 38.78], [6.26, 4.66, 38.03], [6.32, 7.74, 38.03], [6.29, 2.01, 37.47], [3.65, 1.99, 36.89], [0.56, 2.03, 36.9], [0.56, 6.22, 36.13], [3.65, 6.16, 36.13], [6.29, 6.2, 35.56], [6.32, 3.56, 34.99], [6.26, 0.47, 34.99], [2.08, 0.47, 34.22], [2.13, 3.56, 34.22], [2.11, 6.2, 33.66], [7.83, 6.18, 33.09], [4.75, 6.22, 33.09], [4.75, 2.04, 32.32], [7.83, 1.98, 32.32], [2.11, 2.02, 31.75], [2.14, 7.74, 31.18], [2.07, 4.66, 31.18], [6.38, 4.64, 30.42], [6.2, 7.75, 30.42], [6.29, 2.01, 29.83], [3.65, 2.16, 29.28], [0.56, 1.9, 29.28], [0.5, 6.36, 28.72], [3.71, 6.03, 28.72], [6.29, 6.2, 27.95], [6.42, 3.56, 27.34], [6.15, 0.47, 27.34], [2.35, 0.39, 26.65], [1.86, 3.64, 26.64], [2.11, 6.2, 26.44], [7.9, 6.34, 25.53], [4.68, 6.1, 25.52]], "relaxed_positions_A": [[0.0, 2.09, 6.78], [1.05, 1.04, 8.77], [3.14, 3.13, 8.77], [2.09, 8.36, 10.75], [0.0, 2.09, 13.06], [3.14, 1.05, 15.04], [1.05, 3.14, 15.04], [2.09, 0.0, 17.03], [0.07, 2.04, 19.31], [1.1, 0.98, 21.31], [3.1, 3.18, 21.31], [2.18, 8.37, 23.34], [0.0, 6.27, 6.78], [1.05, 5.22, 8.77], [3.14, 7.31, 8.77], [2.09, 4.18, 10.75], [0.0, 6.28, 13.06], [3.14, 5.23, 15.04], [1.05, 7.32, 15.04], [2.09, 4.18, 17.03], [8.36, 6.27, 19.33], [1.04, 5.23, 21.32], [3.15, 7.31, 21.32], [2.0, 4.16, 23.34], [4.19, 2.09, 6.78], [5.23, 1.04, 8.77], [7.32, 3.13, 8.77], [6.28, 8.36, 10.75], [4.18, 2.09, 13.06], [7.32, 1.05, 15.04], [5.23, 3.14, 15.04], [6.28, 0.0, 17.03], [4.14, 2.13, 19.32], [5.21, 1.07, 21.28], [7.36, 3.09, 21.26], [6.29, 0.07, 23.26], [4.19, 6.27, 6.78], [5.23, 5.22, 8.77], [7.32, 7.31, 8.77], [6.28, 4.18, 10.75], [4.18, 6.28, 13.06], [7.32, 5.23, 15.04], [5.23, 7.32, 15.04], [6.28, 4.18, 17.03], [4.2, 6.27, 19.32], [5.24, 5.21, 21.3], [7.32, 7.33, 21.31], [6.27, 4.08, 23.24], [0.5, 6.22, 43.63], [3.7, 6.2, 43.63], [6.28, 6.22, 42.67], [6.3, 3.72, 43.25], [6.26, 0.34, 43.24], [2.1, 0.48, 41.86], [2.11, 3.57, 41.86], [2.1, 6.2, 41.25], [7.89, 6.18, 40.43], [4.68, 6.23, 40.43], [4.76, 2.01, 39.98], [7.82, 2.02, 39.98], [2.11, 2.02, 39.39], [2.09, 7.76, 38.78], [2.11, 4.64, 38.78], [6.26, 4.66, 38.04], [6.31, 7.75, 38.04], [6.29, 2.02, 37.47], [3.65, 2.0, 36.9], [0.56, 2.04, 36.9], [0.56, 6.23, 36.13], [3.65, 6.17, 36.14], [6.29, 6.2, 35.57], [6.32, 3.56, 35.0], [6.26, 0.48, 35.0], [2.08, 0.48, 34.23], [2.13, 3.56, 34.23], [2.1, 6.2, 33.67], [7.83, 6.18, 33.09], [4.75, 6.22, 33.1], [4.75, 2.04, 32.33], [7.83, 1.98, 32.33], [2.11, 2.02, 31.76], [2.14, 7.75, 31.19], [2.07, 4.66, 31.19], [6.38, 4.65, 30.42], [6.2, 7.75, 30.42], [6.29, 2.02, 29.84], [3.65, 2.16, 29.28], [0.56, 1.89, 29.28], [0.51, 6.36, 28.73], [3.71, 6.04, 28.73], [6.29, 6.2, 27.95], [6.41, 3.57, 27.33], [6.16, 0.47, 27.34], [2.34, 0.38, 26.65], [1.87, 3.65, 26.64], [2.11, 6.2, 26.45], [7.9, 6.34, 25.53], [4.68, 6.1, 25.53]], "largest_force_eV_per_A": 0.023}, "notes_on_the_results": {"warnings": ["The calculated cell of AuBr differs in shape from its measured one by over 5%, so the fit and the strains may not be the real crystal's."]}, "run_times": ["structure search with the learned potential PET-MAD and D3 (98 atoms): 136 s on 16 vCPUs (Intel Xeon).", "r²SCAN+rVV10 potentials and edges of a bulk crystal in our DFT code, 2 runs (8 to 10 atoms): 5 s each on 16 vCPUs (AMD EPYC).", "HSE06 band edges of a bulk crystal in our DFT code, 2 runs (8 to 10 atoms): 9 to 11 s each on 16 vCPUs (AMD EPYC).", "r²SCAN+rVV10 relaxation of a slab in our DFT code, 3 runs (48 to 98 atoms): 17 to 174 s each on 16 vCPUs (AMD EPYC, Intel Xeon).", "r²SCAN+rVV10 single point of a slab in our DFT code, 3 runs (48 to 98 atoms): 34 to 123 s each on 16 vCPUs (AMD EPYC)."]}